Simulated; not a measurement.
{"formula": "C22H24N4O8", "space_group": "P-1", "property": "relaxed structure and formation energy", "method": {"name": "r²SCAN+rVV10", "program": "dft", "known_error": "On molecular and organic crystals with hydrogen in our tests, none with a Hubbard U, it put 14 formation energies 0.1 eV per atom below their measured enthalpies, and made volumes 5% too small, on average. Its competing phases and elements may have used any of our builds. Put on one zero, their energies agreed within 0.13 meV per atom in nine of ten, but about one magnetic run in fifty ended in another state."}, "notes": ["The hull is built from a list of measured and predicted phases of these elements, in the same method. Most of those were relaxed by a learned potential and then loosely by DFT, which in a few left the potential's cell as it was.", "The formation energy leaves out zero-point energy, which matters with so much hydrogen, and in our tests those of compounds rich in N–H bonds lay 0.06 to 0.19 eV per atom below their measured enthalpies.", "The cohesive energy is relative to free atoms, and not to free molecules.", "An organic compound can lie far above the hull and still keep, since its bonds change only over high barriers.", "The groups are judged by their atoms' distances, and leave out bonds to metals.", "A label such as C1 counts that element's sites, in the structure's order.", "The formation energy is relative to graphite, H₂ molecules, O₂ molecules and N₂ molecules.", "Our list of phases has no other structure of this formula, so none was compared."], "caution": "Some of these results are doubtful; see the notes after them.", "values": {"formation_energy_eV_per_atom": -0.366, "energy_above_hull_meV_per_atom": 158, "cohesive_energy_eV_per_atom": 4.98, "band_gap_eV": 1.43, "gap_is_direct": true, "least_direct_gap_eV": 1.43, "density_g_per_cm3": 1.54, "volume_Å3_per_atom": 8.77, "magnetic_order": "none", "covalent_groups_of_non_metals_per_formula_unit": {"C18H8N2O8": 1, "C2H8N": 2}, "dimensions_of_bonding": 0, "is_polar": false, "nearest_neighbours_Å": {"H–N": 1.03, "C–H": 1.08, "C–O": 1.22, "C–C": 1.38, "C–N": 1.39}, "neighbours": {"C1 and C6": "1 O at 1.22 Å, 1 N at 1.39 Å and 1 C at 1.47 to 1.48 Å", "C2": "2 H at 1.09 Å (109° apart), 1 N at 1.46 Å and 1 C at 1.54 Å (N–C–C 112°)", "C3": "2 O at 1.25 and 1.26 Å (127° apart) and 1 C at 1.54 Å", "C4 and C8": "1 H at 1.08 Å and 2 C at 1.38 to 1.40 Å (C–C–C 120°)", "C5, C9 and C10": "3 C at 1.38 to 1.48 Å", "C7 and C11": "3 H at 1.09 Å and 1 N at 1.48 Å", "H1, H2, H3, H4, H5, H7, H8, H9, H10 and H11": "1 C at 1.08 to 1.09 Å", "H6": "1 N at 1.03 Å, facing 1 O at 2.01 Å (N–H···O 141°)", "H12": "1 N at 1.06 Å, facing 1 O at 1.68 Å (N–H···O 169°)", "O1, O2, O3 and O4": "1 C at 1.22 to 1.26 Å", "N1": "3 C (2 at 1.39 and 1 at 1.46 Å)", "N2": "2 H at 1.03 and 1.06 Å (106° apart) and 2 C at 1.48 Å (C–N–C 113°)"}, "lowest_mixture_of_other_formulas": [{"formula": "C", "share_of_atoms": 0.362}, {"formula": "(NH4)2CO3·H2O", "space_group": "Pnma", "share_of_atoms": 0.293, "formation_energy_eV_per_atom": -0.855, "structure_is_from": "OQMD"}, {"formula": "NH3·H2O", "space_group": "Pbca", "share_of_atoms": 0.241, "formation_energy_eV_per_atom": -0.675}, {"formula": "H2O", "space_group": "R-3", "share_of_atoms": 0.103, "formation_energy_eV_per_atom": -1.067, "structure_is_from": "the Materials Project"}], "energy_above_that_mixture_meV_per_atom": 158}, "structure": {"cell": {"a": 4.689, "b": 8.711, "c": 12.774, "alpha": 92.92, "beta": 91.44, "gamma": 102.37}, "sites": [["C", "2i", 0.0302, 0.002, 0.1699], ["C", "2i", 0.0798, 0.7627, 0.742], ["C", "2i", 0.103, 0.276, 0.3615], ["C", "2i", 0.1824, 0.7722, 0.0843], ["C", "2i", 0.2124, 0.9336, 0.0959], ["C", "2i", 0.2792, 0.268, 0.1236], ["C", "2i", 0.3313, 0.8365, 0.4036], ["C", "2i", 0.3496, 0.7066, 0.0124], ["C", "2i", 0.4149, 0.0331, 0.0361], ["C", "2i", 0.4517, 0.1978, 0.0472], ["C", "2i", 0.4209, 0.3789, 0.642], ["H", "2i", 0.0259, 0.6969, 0.1307], ["H", "2i", 0.1289, 0.6552, 0.7702], ["H", "2i", 0.2224, 0.8149, 0.3265], ["H", "2i", 0.1866, 0.8736, 0.4603], ["H", "2i", 0.2832, 0.8444, 0.7266], ["H", "2i", 0.228, 0.6087, 0.4535], ["H", "2i", 0.2386, 0.288, 0.6638], ["H", "2i", 0.3416, 0.4755, 0.6094], ["H", "2i", 0.3248, 0.5803, 0.0037], ["H", "2i", 0.4377, 0.579, 0.289], ["H", "2i", 0.5289, 0.9275, 0.3991], ["H", "2i", 0.466, 0.2789, 0.4912], ["O", "2i", 0.0391, 0.3802, 0.4218], ["O", "2i", 0.1528, 0.0794, 0.7785], ["O", "2i", 0.3119, 0.4104, 0.1395], ["O", "2i", 0.2954, 0.1985, 0.3781], ["N", "2i", 0.0727, 0.1656, 0.1775], ["N", "2i", 0.412, 0.6909, 0.4371]], "relaxed_in": "r²SCAN+rVV10", "before_relaxation": {"source": "a measured one from the Crystallography Open Database", "space_group": "P-1", "cell": {"a": 4.812, "b": 8.901, "c": 12.64, "alpha": 92.36, "beta": 91.51, "gamma": 99.79}, "sites": [["C", "2i", 0.0401, 0.0099, 0.1711], ["C", "2i", 0.0758, 0.7575, 0.7424], ["C", "2i", 0.1084, 0.284, 0.3596], ["C", "2i", 0.2006, 0.7831, 0.0881], ["C", "2i", 0.222, 0.9397, 0.0971], ["C", "2i", 0.2691, 0.2657, 0.1201], ["C", "2i", 0.302, 0.8307, 0.4097], ["C", "2i", 0.3693, 0.7159, 0.0173], ["C", "2i", 0.4151, 0.0336, 0.0356], ["C", "2i", 0.4424, 0.1943, 0.0438], ["C", "2i", 0.4435, 0.3747, 0.6467], ["H", "2i", 0.071, 0.7198, 0.1301], ["H", "2i", 0.134, 0.6701, 0.7725], ["H", "2i", 0.185, 0.804, 0.3454], ["H", "2i", 0.191, 0.866, 0.4664], ["H", "2i", 0.236, 0.827, 0.7294], ["H", "2i", 0.252, 0.615, 0.4579], ["H", "2i", 0.31, 0.289, 0.6699], ["H", "2i", 0.344, 0.456, 0.6197], ["H", "2i", 0.35, 0.6063, 0.0141], ["H", "2i", 0.423, 0.587, 0.297], ["H", "2i", 0.462, 0.91, 0.3964], ["H", "2i", 0.47, 0.289, 0.4958], ["O", "2i", 0.0423, 0.3877, 0.419], ["O", "2i", 0.1324, 0.0667, 0.7758], ["O", "2i", 0.2938, 0.4038, 0.1337], ["O", "2i", 0.3029, 0.2096, 0.3762], ["N", "2i", 0.0744, 0.169, 0.1762], ["N", "2i", 0.4027, 0.6893, 0.4391]]}}, "measured": ["Measured at 298 K: a = 4.812 Å, b = 8.901 Å, c = 12.640 Å, α = 92.36°, β = 91.51° and γ = 99.79° (Xu et al., Acta Crystallographica E, 2011; COD 2231241). The relaxed volume is 4.5% smaller. In the measured cell, the relaxed fractional coordinates put every atom but H within 0.17 Å of its measured place, and every H within 0.35 Å. A measured place of H is often rough, above all where it was found with X-rays, which hardly see H and put it too near the atom that it is bonded to."], "notes_on_the_results": {"notes": ["DFT reaches this structure both by itself and after a learned potential has taken the relaxation's first steps. No distortion of lower symmetry was looked for, except any that an order of spins or orbitals brings, so the crystal may be unstable against one.", "The strongest bonds, judged by their lengths, form separate C₁₈H₈O₈N₂ and C₂H₈N groups, and the shortest contact between those is H–O at 1.68 Å. Between atoms other than H it is O–N at 2.73 Å.", "No moments survive from a start with parallel spins.", "The band gap is direct, at Γ.", "In our tests on crystals of molecules, so narrow a gap in r²SCAN+rVV10 was typically 25 to 40% narrower than HSE06's, which may itself be too narrow."]}, "run_times": {"relaxation_and_ground_state": ["The learned potential PET-MAD, first guess at the structure, which DFT may not use (58 atoms): 72 s on 4 vCPUs (AMD EPYC).", "r²SCAN+rVV10 single point, 2 runs (58 atoms, 20 k-points, spin-polarised): 13 to 15 s each on 16 vCPUs.", "r²SCAN+rVV10 relaxation, 5 runs (58 atoms): from 11 s (24 k-points, 2 steps) to 37 s (20 k-points, 15 steps) on 16 vCPUs (AMD EPYC), summing to 1.9 min.", "r²SCAN+rVV10 single point with band energies, 2 runs (58 atoms, 24 k-points): 8 s (bands at 14 k-points) and 21 s (bands at 80 k-points) on 16 vCPUs (AMD EPYC).", "Together these used 50 vCPU-minutes."]}}